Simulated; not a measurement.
{"formula": "K", "space_group": "Im-3m", "property": "relaxed structure and ground state", "method": {"name": "optB88-vdW", "program": "VASP 6.6.1", "in_general": "The crystal is relaxed with density functional theory in VASP, a plane-wave PAW code, using optB88-vdW, a nonlocal van der Waals functional, with spin. DFT starts from a learned potential's guess (PET-MAD or PET-OMat) where that lies near the starting structure, and from the starting structure too where the guess goes far. A few collinear magnetic orders are tried wherever a moment survives, and the relaxation keeps the starting symmetry unless such an order lowers it. All this is at 0 K, for perfectly ordered crystals, without zero-point energy, spin–orbit coupling or a Hubbard U. VASP gives the energies, forces and stresses, and our own optimiser moves the atoms and the cell, with the stress corrected for the finite cutoff."}, "values": {"volume_Å3_per_atom": 68.76, "density_g_per_cm3": 0.94, "formation_energy_eV_per_atom": 0.0, "band_gap_eV": 0.0, "magnetic_order": "none"}, "structure": {"cell": {"a": 5.162}, "sites": [["K", "2a", 0, 0, 0]], "relaxed_in": "optB88-vdW", "starting_structure": "a measured one from the Crystallography Open Database", "before_relaxation": {"space_group": "Im-3m", "cell": {"a": 5.247}, "sites": [["K", "2a", 0, 0, 0]]}}, "measured": ["Measured at 78 K: a = 5.247 Å (Barrett, Acta Crystallographica, 1956; COD 9011007). The relaxed volume is 4.8% smaller."], "notes_on_the_results": {"notes": ["Relaxed K: space group Im-3m, 1 atom in the primitive cell, 68.76 Å³ per atom, 0.94 g/cm³", "Neighbours: K has 8 K at 4.47 Å [cube].", "Formation energy: 0.000 eV per atom, from bcc K (space group Im-3m).", "Magnetism: no moments survive from a start with parallel spins. The first, coarse run had moments, which died in the relaxation.", "Band gap (optB88-vdW): none, so it is a metal. The density of states at the Fermi level, averaged over about 0.1 eV, is 0.74 per eV per atom."]}, "run_times": {"this_calculation": ["VASP, optB88-vdW single point (1 atom, 4×4×4 k-mesh, spin-polarised, light settings): 10 s on 16 vCPUs (AMD EPYC).", "The learned potential PET-OMat, finite-difference Hessian to precondition DFT's relaxation, 3 runs (1 atom): 8 to 10 s each on 4 vCPUs, summing to 27 s.", "VASP, optB88-vdW relaxation, 3 runs (1 atom): from 30 s (12×12×12 k-mesh, 3 steps) to 69 s (9×9×9 k-mesh, spin-polarised, 4 steps) on 16 vCPUs, summing to 2.4 min.", "VASP, optB88-vdW single point with band energies (1 atom, 9×9×9 k-mesh, bands at 72 k-points): 13 s on 16 vCPUs (Intel Xeon).", "Together these used 46 vCPU-minutes."]}}